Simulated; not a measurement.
{"formula": "Ba2MnPoO6", "space_group": "Fm-3m", "property": "effective masses", "method": {"name": "r²SCAN+U without spin–orbit coupling or phonons, as the bare bands' conductivity masses, averaged over each edge's carriers at 300 K", "program": "The DFT code and BoltzTraP2 26.3.1", "known_error": "We have no test on magnets, whose masses depend strongly on the functional and the U."}, "notes": ["The distance to the next band is the least at one k-point, among the states within 0.1 eV of the edge.", "The masses are averaged over magnetic domains.", "The moments are held in their order, which a real crystal may have lost at 300 K. Another order, even of nearly the same energy, can halve or double a heavy mass.", "These masses can depend strongly on the U, and with the same U two codes differed by a quarter in one of our tests. Real carriers in such a crystal may hop as small polarons, which are left out.", "The remaining notes are on the crystal's structure and ground state.", "Nearly all the compounds of Po from which the hull is built are copies of like elements' compounds, so a missing competing phase is likelier than usual.", "A non-collinear magnetic order, of which none was calculated, may be lower.", "The ground state's two gaps alone don't show whether spin–orbit coupling has inverted the bands.", "Without spin–orbit coupling, the gap in r²SCAN+U of a compound of Pb, Bi or Po can be far wider than the real one, as it is in PbTe and Bi₂Te₃.", "With spin–orbit coupling a gap in r²SCAN+U is usually too narrow, unless the bands are inverted, so it needn't be nearer the real one than the gap without.", "r²SCAN+U can choose the wrong magnetic order, or give one to a crystal that really has none."], "caution": "Some of these results are doubtful; see the notes after them.", "structure": {"cell": {"a": 8.278}, "sites": [["Ba", "8c", 0.25, 0.25, 0.25], ["Mn", "4a", 0, 0, 0], ["Po", "4b", 0.5, 0.5, 0.5], ["O", "24e", 0.2351, 0, 0]], "relaxed_in": "r²SCAN+U (U = 1.7 eV on Mn)", "starting_structure": "a guess, made by putting other elements into another crystal's structure, with its cell estimated from like compounds, by learned potentials and a fit to DFT's volumes"}, "values": {"electron_mass_mₑ": 0.27, "electron_density_of_states_mass_mₑ": 2.5, "effective_density_of_conduction_states_at_300_K_per_cm3": 1e+20, "distance_to_the_next_conduction_band_of_its_spin_eV": 0.0, "hole_mass_mₑ": 0.18, "hole_density_of_states_mass_mₑ": 0.36, "effective_density_of_valence_states_at_300_K_per_cm3": 5.5e+18, "distance_to_the_next_valence_band_of_its_spin_eV": 0.0}, "ground_state": {"method": "r²SCAN+U", "program": "dft", "energy_above_hull_meV_per_atom": 26, "magnetic_order": "antiferromagnetic"}, "notes_on_the_results": {"notes": ["Spin–orbit coupling, which is left out, takes much of r²SCAN+U's gap, so the real masses may be far from these, and even several times lighter.", "The gap of these bands, 0.62 eV, is well under HSE06's, 1.08, but HSE06 can overstate the gaps of such compounds, so either may be the nearer.", "The magnetic cell is twice as large as the crystal's primitive cell. That folds the bands, so the next band can be the same one, brought from another wavevector.", "The remaining notes are on the crystal's structure and ground state.", "In rougher runs, whose k-points may differ, another magnetic order lies only 0.6 meV per Mn below the one that is given, and has a gap in r²SCAN+U that is about 0.5 eV wider."]}, "run_times": {"this_property": ["r²SCAN+U single point with band energies, 7 runs (20 atoms, 256 k-points, spin-polarised): from 18 s (bands at 30 k-points) to 2.7 min (bands at 320 k-points) on 16 vCPUs, summing to 12 min.", "BoltzTraP2, band interpolation and Boltzmann transport (20 atoms, 8 bands, 657 irreducible k-points): 18 s on 4 vCPUs (AMD EPYC).", "Together these used 3.2 vCPU-hours."]}}